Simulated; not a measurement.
{"formula": "BiVO4", "space_group": "C2/c", "property": "effective masses", "method": {"name": "r²SCAN without spin–orbit coupling or phonons, as the bare bands' conductivity masses, averaged over each edge's carriers at 300 K", "program": "The DFT code and BoltzTraP2 26.3.1", "known_error": "Without spin–orbit coupling, masses in compounds of Tl, Pb, Bi, Po or At can be far off, and in our tests on two lead chalcogenides were about four times the measured ones or more."}, "notes": ["A carrier's mass is the harmonic mean over directions.", "The distance to the next band is the least at one k-point, among the states within 0.1 eV of the edge.", "Spin–orbit coupling on its heavy atoms can change the masses markedly.", "Coordinates of k are in the reciprocal axes of the conventional cell.", "The remaining notes are on the crystal's structure and ground state.", "A crystal with this formula and space group has been made, but this one began from another, predicted structure, and needn't have the same arrangement of atoms.", "With spin–orbit coupling a gap in r²SCAN is usually too narrow, so it needn't be nearer the real one than the gap without."], "values": {"electron_mass_mₑ": 2.5, "electron_masses_by_direction_mₑ": {"at 9° from the normal to the bc plane": 1.1, "along b": 6.9, "at 9° from c": 9.2}, "electron_density_of_states_mass_mₑ": 6.3, "effective_density_of_conduction_states_at_300_K_per_cm3": 3.9e+20, "conduction_bottom_at": "near k = (0.56, 0, 0.01)", "distance_to_the_next_conduction_band_eV": 0.07, "hole_mass_mₑ": 1.5, "hole_masses_by_direction_mₑ": {"along [101]": 1.3, "along b": 1.5, "along [10−1]": 2.1}, "hole_density_of_states_mass_mₑ": 2.3, "effective_density_of_valence_states_at_300_K_per_cm3": 8.8e+19, "valence_top_at": "near k = (0.49, 0, 0.12)", "distance_to_the_next_valence_band_eV": 0.38}, "structure": {"cell": {"a": 5.708, "b": 11.571, "c": 5.821, "beta": 108.6}, "sites": [["Bi", "4e", 0, 0.1027, 0.25], ["V", "4e", 0, 0.3871, 0.25], ["O", "8f", 0.0102, 0.3018, 0.4808], ["O", "8f", 0.2235, 0.0297, 0.6402]], "relaxed_in": "r²SCAN", "starting_structure": "a calculated one from the Materials Project"}, "ground_state": {"method": "r²SCAN", "program": "dft", "energy_above_hull_meV_per_atom": 76, "magnetic_order": "none"}, "notes_on_the_results": {"notes": ["The remaining notes are on the crystal's structure and ground state.", "The crystal lies 76 meV per atom above another structure of this formula, one from the Materials Project in space group I4_1/a.", "Without spin–orbit coupling, a wide gap in r²SCAN of an oxide of Bi is typically within about 10% of the measured edge of absorption."]}, "run_times": {"this_property": ["r²SCAN single point with band energies, 5 runs (12 atoms, 48 k-points): from 8 s (bands at 94 k-points) to 12 s (bands at 273 k-points) on 16 vCPUs (AMD EPYC), summing to 50 s.", "r²SCAN single point with band energies (12 atoms, 48 k-points, bands at 2 k-points): 6 s on 4 vCPUs (AMD EPYC).", "BoltzTraP2, band interpolation and Boltzmann transport (12 atoms, 6 bands, 583 irreducible k-points): 8 s on 4 vCPUs (Intel Xeon).", "Together these used 14 vCPU-minutes."]}}